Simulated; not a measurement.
{"material": "amorphous SiO₂/largely crystalline HfO₂ with an oxide layer of 75% Sn and 25% Li", "family": "dipole layers between amorphous silica and largely crystalline hafnia", "design": {"dopant": "Sn", "codopant": "Li", "share": 25}, "added_cations_1e14_per_cm2": {"Li": 1.81, "Sn": 5.44}, "method": "Learned potentials made this structure. NEP89 quenched the two films, and PET-MAD relaxed them, and then, with every mass set to 25 u, melted the middle of the stack at 5000 K, held it at 3200 K for 4.5 ps, cooled it to 1400 K in 9 ps and then to 100 K, and relaxed it. r²SCAN at 500 eV (PAW, Γ point, dipole correction) then relaxed it for up to 12 steps, towards 0.12 eV/Å. Atoms tagged 0 stayed where the potentials put them, and those tagged 2 moved as one body. The undoped stacks' and crystalline oxides' values were calculated beforehand in the DFT code, with the same PAW files. A threshold shift is the vacuum step of a blank, which is the same stack with a layer of HfO₂, less this stack's.", "check_against_measurements": "This method missed its check: for six elements, differences between mean shifts were 0.32 V off, where 0.25 was allowed and predicting no change gives 0.44. That supports a large change's direction, and not its size. The other quantities are unchecked. No measured shift was compared for Li. No measured shift was compared for Sn.", "limits": "There is no silicon channel, gate metal or fixed charge, and the layer was put at the interface by hand. The potentials have no explicit long-range electrostatics. PET-MAD's energies favour large dipoles more than r²SCAN's do, so it probably exaggerates differences between layers. The slab's free faces can set its gap. The melt's height is fixed by an assumed volume for each oxide, which the added thickness mostly repeats.", "note": "This is one small glass. Its step scatters from glass to glass by 0.6 to 1.2 V, depending on the layer, so only the mean of many is a prediction. A state's shares are as the DFT code divides it among the atoms, and another division would give other shares.", "zero_of_the_shifts": "The blank only adds HfO₂ to HfO₂, which should shift nothing, yet its vacuum step lies 0.26 ± 0.05 V from that of the stack with no layer, for an unknown cause. So the zero of these shifts is unsure by about that much, and those from the blank were mostly more negative than the measured ones.", "threshold_shift_of_all_cells_V": {"mean": -0.307, "standard_error": 0.076, "cells": 122, "mean_from_the_stack_with_no_layer": -0.059}, "r2SCAN": {"vacuum_step_hafnia_less_silica_eV": -0.571, "slab_gap_eV": 2.761, "highest_filled_state_shares": {"O": 0.94, "Si": 0.01, "Hf": 0.03, "Li": 0.01, "Sn": 0.0}, "lowest_empty_state_shares": {"O": 0.57, "Si": 0.03, "Hf": 0.03, "Li": 0.01, "Sn": 0.36}, "threshold_shift_V": -0.163, "largest_force_left_eV_per_angstrom": 0.053, "dopants": {"Li": {"effective_coordination_number": 3.22, "oxygen_bond_angstrom": 2.021, "share_of_its_oxygens_on_Si": 0.71, "share_of_its_oxygens_on_Hf": 0.29}, "Sn": {"effective_coordination_number": 4.51, "oxygen_bond_angstrom": 2.009, "share_of_its_oxygens_on_Si": 0.55, "share_of_its_oxygens_on_Hf": 0.36}}, "Si_O_Si_bridges": 42, "oxygens_on_one_Si": 12, "O_O_bonds": 0}, "structure_from_the_learned_potentials": {"cell_angstrom": [10.5, 10.5, 29.0], "elements": "O O Si O O O O O O O Si O O O Si Si O O Si Si O O Si Si O O Si O Si Si O Si Si Si Si Si O Si Si O Si O Si O O O O O Si O O O O O O Si O O O O O O O Si O O Si O O O O O O Hf Hf Hf O O O Hf O O O O O Hf O O O Hf Hf Hf O O O Hf O O O O O Hf O O O O O O O Hf O O O O Hf O Hf O O Hf Hf O O O Hf O O O O O Hf O Hf Hf Hf Hf O Hf O O O Hf O Hf O Li O Sn Sn O Sn O Sn Sn O O O O O Sn Li O O O O", "tags": "101000101101001011110110100000111000111111111010111100001000001000010111221122212111221111121222212112122121221211111212211122222221111211122221111111111111111111111", "positions_angstrom": [[8.506, 8.708, 10.123], [10.096, 2.97, 6.153], [1.059, 10.138, 11.398], [10.276, 7.886, 8.276], [8.275, 9.634, 7.633], [0.673, 5.413, 7.395], [8.293, 4.985, 10.398], [6.567, 9.819, 5.488], [1.288, 6.242, 9.783], [2.515, 9.636, 11.85], [7.968, 6.648, 6.502], [8.529, 7.373, 15.169], [10.433, 0.871, 7.698], [6.603, 4.826, 8.494], [7.869, 8.623, 14.267], [10.237, 1.318, 6.143], [8.585, 3.731, 16.075], [9.31, 2.211, 13.48], [7.152, 1.346, 11.179], [2.312, 5.529, 10.82], [8.426, 7.992, 5.646], [3.552, 1.649, 11.109], [6.217, 3.866, 12.649], [3.906, 7.888, 8.052], [3.664, 6.396, 11.083], [9.047, 0.356, 5.519], [1.273, 0.52, 8.529], [5.052, 3.951, 6.673], [8.095, 9.594, 6.02], [8.754, 8.41, 8.585], [5.866, 4.369, 11.123], [4.812, 7.487, 10.809], [3.148, 2.555, 9.836], [2.573, 0.771, 5.989], [4.541, 2.48, 7.123], [5.128, 10.182, 6.153], [10.367, 9.177, 11.919], [0.08, 2.453, 12.537], [8.77, 9.247, 11.626], [8.029, 8.249, 12.67], [6.702, 5.263, 10.063], [5.065, 8.618, 11.918], [1.164, 4.902, 13.644], [2.78, 4.069, 10.283], [1.457, 5.54, 12.172], [2.347, 10.496, 7.424], [6.581, 2.283, 12.389], [4.578, 6.407, 7.903], [9.0, 3.523, 10.035], [10.06, 3.392, 11.265], [6.193, 6.776, 10.344], [7.92, 2.322, 10.103], [7.896, 7.128, 8.071], [5.435, 1.147, 6.835], [3.135, 2.264, 6.327], [9.962, 4.317, 7.115], [5.978, 0.473, 10.509], [4.354, 2.448, 8.73], [2.32, 7.533, 7.813], [6.473, 6.124, 6.145], [8.878, 5.3, 6.392], [1.109, 0.936, 5.308], [4.214, 8.456, 9.561], [0.96, 6.769, 8.289], [9.624, 3.639, 8.562], [4.681, 8.892, 7.038], [5.628, 5.337, 7.296], [1.821, 1.929, 9.13], [3.78, 10.468, 5.229], [0.734, 1.13, 11.912], [1.194, 3.281, 13.364], [1.008, 10.034, 9.757], [5.859, 5.599, 21.76], [7.114, 2.097, 23.342], [8.745, 3.886, 18.316], [6.257, 2.008, 19.638], [8.582, 5.601, 21.947], [5.859, 2.098, 21.759], [5.822, 0.348, 23.716], [3.391, 7.254, 18.385], [5.82, 7.354, 23.716], [1.989, 0.276, 19.834], [7.634, 2.096, 18.057], [7.246, 8.469, 17.65], [0.567, 3.85, 23.708], [9.698, 7.35, 22.235], [3.988, 7.079, 16.163], [9.964, 7.34, 20.115], [7.28, 3.8, 19.826], [3.429, 0.231, 18.298], [8.968, 0.564, 18.382], [7.116, 9.096, 23.342], [7.289, 0.144, 19.588], [3.334, 2.1, 21.956], [5.862, 9.095, 21.758], [9.696, 3.85, 22.234], [0.568, 0.349, 23.709], [9.852, 9.054, 18.131], [8.584, 9.099, 21.948], [4.755, 3.792, 20.099], [6.577, 1.712, 15.048], [4.446, 7.352, 22.246], [10.014, 5.666, 18.069], [8.263, 7.348, 23.765], [3.008, 3.85, 23.768], [4.665, 7.397, 20.083], [5.82, 3.852, 23.717], [2.296, 5.526, 18.065], [8.261, 3.85, 23.76], [1.858, 9.098, 23.341], [9.942, 3.99, 20.099], [0.566, 7.349, 23.709], [9.562, 0.677, 16.48], [10.144, 2.273, 18.318], [6.172, 5.541, 19.67], [4.808, 8.902, 17.959], [1.036, 2.113, 19.701], [0.61, 5.594, 21.752], [7.532, 5.608, 18.079], [1.86, 5.597, 23.34], [7.115, 5.6, 23.341], [2.258, 9.035, 18.041], [4.741, 0.253, 19.983], [3.819, 0.475, 16.288], [9.697, 0.35, 22.236], [3.331, 9.102, 21.956], [3.007, 0.35, 23.771], [3.332, 5.601, 21.954], [0.606, 2.098, 21.754], [8.263, 0.348, 23.763], [4.448, 0.35, 22.247], [10.022, 0.353, 20.101], [8.722, 7.255, 18.5], [0.853, 9.066, 19.607], [6.076, 8.991, 19.597], [4.448, 3.852, 22.244], [4.998, 2.102, 18.103], [3.507, 3.889, 18.465], [4.801, 5.618, 18.248], [0.608, 9.095, 21.754], [8.58, 2.099, 21.947], [1.86, 2.099, 23.34], [3.006, 7.35, 23.769], [0.85, 5.563, 19.618], [8.251, 0.276, 11.721], [9.906, 9.419, 16.012], [8.692, 9.979, 14.515], [8.516, 1.541, 15.11], [4.262, 5.315, 15.117], [6.321, 8.809, 14.721], [5.855, 7.829, 16.343], [6.252, 5.94, 15.474], [8.267, 5.346, 14.942], [4.272, 10.313, 11.232], [2.328, 5.352, 14.648], [7.275, 7.339, 19.963], [10.118, 5.335, 13.959], [2.035, 3.885, 19.947], [7.538, 4.697, 13.172], [4.995, 1.98, 16.084], [9.198, 5.238, 12.184], [4.073, 3.734, 16.319], [1.955, 7.318, 19.855], [2.481, 2.099, 18.201], [4.965, 4.088, 13.652]]}, "structure_after_r2SCAN": {"cell_angstrom": [10.5, 10.5, 29.0], "elements": "O O Si O O O O O O O Si O O O Si Si O O Si Si O O Si Si O O Si O Si Si O Si Si Si Si Si O Si Si O Si O Si O O O O O Si O O O O O O Si O O O O O O O Si O O Si O O O O O O Hf Hf Hf O O O Hf O O O O O Hf O O O Hf Hf Hf O O O Hf O O O O O Hf O O O O O O O Hf O O O O Hf O Hf O O Hf Hf O O O Hf O O O O O Hf O Hf Hf Hf Hf O Hf O O O Hf O Hf O Li O Sn Sn O Sn O Sn Sn O O O O O Sn Li O O O O", "tags": "101000101101001011110110100000111000111111111010111100001000001000010111221122212111221111121222212112122121221211111212211122222221111211122221111111111111111111111", "positions_angstrom": [[8.498, 8.676, 10.112], [10.096, 2.97, 6.153], [1.071, 10.035, 11.337], [10.276, 7.886, 8.276], [8.275, 9.634, 7.633], [0.673, 5.413, 7.395], [8.311, 4.926, 10.398], [6.567, 9.819, 5.488], [1.294, 6.222, 9.786], [2.54, 9.576, 11.786], [7.968, 6.648, 6.502], [8.644, 7.05, 15.059], [10.433, 0.871, 7.698], [6.603, 4.826, 8.494], [7.935, 8.3, 14.204], [10.237, 1.318, 6.143], [8.803, 3.315, 16.038], [9.416, 1.995, 13.498], [7.178, 1.223, 11.127], [2.319, 5.499, 10.825], [8.426, 7.992, 5.646], [3.591, 1.602, 11.091], [6.282, 3.722, 12.61], [3.906, 7.888, 8.052], [3.668, 6.375, 11.056], [9.047, 0.356, 5.519], [1.273, 0.52, 8.529], [5.052, 3.951, 6.673], [8.095, 9.594, 6.02], [8.754, 8.41, 8.585], [5.914, 4.292, 11.11], [4.828, 7.455, 10.812], [3.161, 2.532, 9.844], [2.573, 0.771, 5.989], [4.541, 2.48, 7.123], [5.128, 10.182, 6.153], [10.393, 9.069, 11.88], [0.116, 2.323, 12.502], [8.785, 9.129, 11.635], [8.08, 8.019, 12.587], [6.724, 5.223, 10.071], [5.086, 8.588, 11.918], [1.278, 4.699, 13.64], [2.792, 4.045, 10.28], [1.505, 5.458, 12.202], [2.347, 10.496, 7.424], [6.579, 2.14, 12.324], [4.578, 6.407, 7.903], [9.012, 3.461, 10.039], [10.058, 3.32, 11.282], [6.202, 6.73, 10.358], [7.981, 2.214, 10.085], [7.896, 7.128, 8.071], [5.435, 1.147, 6.835], [3.135, 2.264, 6.327], [9.962, 4.317, 7.115], [6.0, 0.387, 10.402], [4.354, 2.448, 8.73], [2.32, 7.533, 7.813], [6.473, 6.124, 6.145], [8.878, 5.3, 6.392], [1.109, 0.936, 5.308], [4.237, 8.445, 9.561], [0.96, 6.769, 8.289], [9.624, 3.639, 8.562], [4.681, 8.892, 7.038], [5.628, 5.337, 7.296], [1.823, 1.911, 9.15], [3.78, 10.468, 5.229], [0.727, 1.032, 11.79], [1.304, 3.104, 13.263], [1.017, 9.966, 9.697], [6.21, 5.096, 21.732], [7.465, 1.594, 23.314], [9.056, 3.398, 18.3], [6.567, 1.535, 19.598], [8.934, 5.098, 21.919], [6.211, 1.595, 21.732], [6.173, -0.155, 23.688], [3.692, 6.766, 18.399], [6.172, 6.851, 23.688], [2.314, -0.219, 19.823], [7.941, 1.617, 18.019], [7.542, 7.981, 17.617], [0.918, 3.347, 23.68], [10.05, 6.847, 22.207], [4.2, 6.672, 16.203], [10.295, 6.848, 20.075], [7.612, 3.318, 19.798], [3.731, -0.269, 18.298], [9.278, 0.075, 18.336], [7.467, 8.593, 23.314], [7.614, -0.339, 19.543], [3.686, 1.597, 21.928], [6.214, 8.592, 21.73], [10.048, 3.346, 22.206], [0.919, -0.154, 23.681], [10.149, 8.578, 18.084], [8.935, 8.596, 21.92], [5.096, 3.285, 20.069], [6.741, 1.489, 14.977], [4.798, 6.849, 22.218], [10.324, 5.179, 18.042], [8.615, 6.845, 23.737], [3.36, 3.347, 23.74], [5.015, 6.899, 20.053], [6.172, 3.349, 23.689], [2.6, 5.044, 18.051], [8.613, 3.347, 23.732], [2.21, 8.595, 23.314], [10.282, 3.477, 20.06], [0.918, 6.846, 23.681], [9.742, 0.225, 16.395], [10.46, 1.773, 18.259], [6.493, 5.061, 19.635], [5.117, 8.442, 17.96], [1.339, 1.62, 19.668], [0.961, 5.091, 21.724], [7.844, 5.128, 18.049], [2.212, 5.094, 23.312], [7.467, 5.097, 23.313], [2.564, 8.54, 18.037], [5.075, -0.213, 19.95], [4.085, -0.032, 16.267], [10.048, -0.153, 22.208], [3.683, 8.599, 21.928], [3.359, -0.153, 23.743], [3.684, 5.098, 21.926], [0.958, 1.594, 21.726], [8.614, -0.155, 23.735], [4.799, -0.153, 22.219], [10.35, -0.138, 20.059], [9.042, 6.775, 18.471], [1.161, 8.58, 19.581], [6.418, 8.511, 19.588], [4.8, 3.349, 22.217], [5.307, 1.67, 18.047], [3.808, 3.396, 18.466], [5.105, 5.117, 18.221], [0.96, 8.592, 21.726], [8.931, 1.596, 21.92], [2.212, 1.596, 23.312], [3.358, 6.847, 23.741], [1.166, 5.074, 19.593], [8.224, 0.142, 11.742], [9.987, 8.961, 15.869], [8.715, 9.683, 14.435], [8.676, 1.229, 15.126], [4.378, 4.936, 15.176], [6.392, 8.397, 14.702], [6.092, 7.4, 16.353], [6.44, 5.508, 15.543], [8.396, 4.977, 14.959], [4.296, 10.259, 11.172], [2.458, 5.075, 14.652], [7.615, 6.86, 19.937], [10.226, 5.074, 13.996], [2.359, 3.393, 19.929], [7.633, 4.483, 13.15], [5.161, 1.531, 16.049], [9.278, 5.15, 12.197], [4.22, 3.278, 16.271], [2.278, 6.829, 19.858], [2.791, 1.601, 18.189], [5.02, 3.925, 13.584]]}, "run_times": ["melt and quench of 2 cells with the learned potential PET-MAD, 64 runs (165 atoms): 2,043 to 7,352 s each on 4 vCPUs (AMD EPYC, Intel Xeon).", "r²SCAN relaxation, 126 runs (165 atoms): 115 to 735 s each on 16 vCPUs (AMD EPYC, Intel Xeon).", "HSE06 single point, 3 runs (165 atoms): 440 to 572 s each on 16 vCPUs (AMD EPYC)."]}